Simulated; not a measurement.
{"material": "amorphous SiO₂/largely crystalline HfO₂ with an oxide layer of 50% La and 50% Zr, at 3.6×10¹⁴ cations/cm²", "family": "thinner and thicker dipole layers between amorphous silica and largely crystalline hafnia", "design": {"dopant": "La", "codopant": "Zr", "share": 50, "cations": 4}, "added_cations_1e14_per_cm2": {"La": 1.81, "Zr": 1.81}, "method": "Learned potentials made this structure. NEP89 quenched the two films, and PET-MAD relaxed them, and then, with every mass set to 25 u, melted the middle of the stack at 5000 K, held it at 3200 K for 4.5 ps, cooled it to 1400 K in 9 ps and then to 100 K, and relaxed it. r²SCAN at 500 eV (PAW, Γ point, dipole correction) then relaxed it for up to 12 steps, towards 0.12 eV/Å. Atoms tagged 0 stayed where the potentials put them, and those tagged 2 moved as one body. The undoped stacks' and crystalline oxides' values were calculated beforehand in the DFT code, with the same PAW files. A threshold shift is the vacuum step of a blank, which is the same stack with a layer of HfO₂, less this stack's. The blank's layer has as many cations as this one. What HSE06 adds to the blank is taken from a blank with eight. No cell was tested for whether bonds still join the silica to the hafnia.", "check_against_measurements": "At this dose the method failed its check. With La, Al and Y, mean shifts from the blank were 0.165 V off, where predicting no shift gives 0.166, though the three came out in the measured order. From the stack with no layer, which wasn't the check's zero, they were 0.05 V off. The measured values were interpolated or scaled from other doses, and the other elements and quantities are unchecked at this one. Measured with La alone, in other stacks: −55 mV for each 10¹⁴/cm² (Suarez-Segovia et al., IEEE Electron Device Letters), and −0.35 V from a cap of unknown dose (Sato et al., VLSI Symposium 2008). No measured shift was compared for Zr.", "limits": "There is no silicon channel, gate metal or fixed charge, and the layer was put at the interface by hand. The potentials have no explicit long-range electrostatics. PET-MAD's energies favour large dipoles more than r²SCAN's do, so it probably exaggerates differences between layers. The slab's free faces can set its gap. The melt's height is fixed by an assumed volume for each oxide, which the added thickness mostly repeats.", "note": "This is one small glass. Its step scatters from glass to glass by 0.6 to 1.2 V, depending on the layer, so only the mean of many is a prediction. A state's shares are as the DFT code divides it among the atoms, and another division would give other shares.", "zero_of_the_shifts": "The blank only adds HfO₂ to HfO₂, which should shift nothing, yet its vacuum step lies 0.21 ± 0.05 V from that of the stack with no layer, for an unknown cause. So the zero of these shifts is unsure by about that much, and those from the blank were mostly more negative than the measured ones.", "threshold_shift_of_all_cells_V": {"mean": -0.257, "standard_error": 0.071, "cells": 127, "mean_from_the_stack_with_no_layer": -0.046}, "r2SCAN": {"vacuum_step_hafnia_less_silica_eV": -1.904, "slab_gap_eV": 4.158, "highest_filled_state_shares": {"O": 0.96, "Si": 0.02, "Hf": 0.01, "Zr": 0.01, "La": 0.01}, "lowest_empty_state_shares": {"O": 0.4, "Si": 0.0, "Hf": 0.6, "Zr": 0.0, "La": 0.0}, "threshold_shift_V": 1.212, "largest_force_left_eV_per_angstrom": 0.115, "dopants": {"La": {"effective_coordination_number": 5.18, "oxygen_bond_angstrom": 2.422, "share_of_its_oxygens_on_Si": 0.67, "share_of_its_oxygens_on_Hf": 0.22}, "Zr": {"effective_coordination_number": 5.57, "oxygen_bond_angstrom": 2.099, "share_of_its_oxygens_on_Si": 0.45, "share_of_its_oxygens_on_Hf": 0.55}}, "Si_O_Si_bridges": 42, "oxygens_on_one_Si": 12, "O_O_bonds": 0}, "structure_from_the_learned_potentials": {"cell_angstrom": [10.5, 10.5, 28.0], "elements": "O Si O O Si O O O O O O O Si Si O O Si Si O O Si O O O O O O Si Si O Si Si O Si Si Si O Si O O O Si Si O O O O O Si Si O O Si Si O O O O O O Si O O O O Si O O O O Si O O O O Hf O O Hf O O O O O O O Hf O O O O O O Hf O O O O Hf O O O Hf Hf O O Hf Hf O O O O O O O O Hf O Hf O Hf Hf O Hf O Hf O Hf O Hf Hf O Hf O O Hf O Hf Hf O O Hf O Hf O Zr Zr O O La O O O La O", "tags": "11101010001001110000010010011111101100010101111100010010000101001011001012222211221111222121212211221211112221111112122212222121211121212221121111111111111", "positions_angstrom": [[10.445, 6.356, 11.038], [1.523, 6.494, 11.105], [0.059, 1.166, 10.011], [10.174, 3.996, 5.414], [6.886, 2.906, 13.808], [6.128, 1.006, 5.892], [5.811, 1.678, 10.375], [4.032, 7.667, 8.515], [0.287, 7.834, 7.73], [8.171, 8.088, 8.079], [8.144, 3.803, 13.231], [9.475, 1.37, 5.805], [5.433, 10.312, 6.786], [2.996, 4.017, 9.682], [9.604, 9.118, 10.059], [1.688, 6.372, 12.788], [9.619, 8.668, 8.479], [2.504, 10.096, 7.048], [2.319, 4.42, 5.792], [2.261, 8.677, 6.245], [0.765, 8.012, 6.185], [6.876, 7.113, 10.2], [1.303, 0.606, 6.675], [10.314, 9.224, 5.574], [6.158, 9.244, 12.048], [5.412, 8.695, 6.468], [7.575, 3.194, 5.716], [5.264, 6.596, 14.247], [4.585, 9.862, 11.971], [4.096, 3.49, 10.752], [6.74, 7.687, 11.745], [9.322, 0.216, 10.444], [10.074, 3.904, 9.962], [4.936, 7.294, 7.211], [4.912, 2.323, 11.511], [0.497, 2.647, 10.452], [6.409, 2.52, 8.018], [6.594, 1.3, 9.079], [6.242, 6.45, 7.658], [1.902, 2.836, 9.678], [8.523, 5.543, 8.638], [2.311, 6.406, 14.301], [10.264, 0.127, 6.459], [8.037, 0.874, 9.685], [9.22, 0.322, 12.069], [7.67, 1.466, 13.943], [2.386, 5.35, 10.351], [4.263, 0.959, 12.12], [9.132, 2.937, 6.122], [0.816, 5.0, 6.046], [6.099, 10.469, 8.269], [2.112, 7.865, 10.452], [6.217, 2.586, 6.393], [9.75, 4.507, 8.511], [5.81, 6.722, 12.721], [9.269, 3.171, 7.726], [0.504, 5.069, 7.644], [4.152, 6.164, 6.334], [0.719, 6.55, 5.482], [4.222, 9.352, 10.499], [3.755, 4.588, 6.565], [3.817, 5.862, 14.142], [2.544, 9.824, 8.64], [3.454, 4.271, 8.129], [8.168, 7.702, 12.48], [7.463, 6.754, 8.651], [6.252, 3.295, 15.229], [5.71, 3.02, 12.702], [3.888, 0.28, 6.645], [4.923, 3.544, 6.066], [3.19, 8.629, 9.522], [9.679, 10.195, 7.922], [1.497, 4.425, 18.203], [2.902, 2.456, 20.566], [0.176, 2.448, 20.761], [4.306, 7.698, 21.056], [2.934, 0.7, 22.517], [8.186, 0.7, 22.518], [5.403, 4.245, 16.752], [4.891, 0.539, 15.282], [0.17, 5.945, 20.765], [8.18, 4.199, 22.532], [3.988, 4.216, 18.962], [1.46, 2.473, 16.639], [7.151, 0.362, 17.752], [2.207, 7.879, 14.993], [9.553, 4.195, 21.057], [2.93, 4.197, 22.527], [0.495, 0.693, 22.576], [5.108, 8.033, 15.082], [2.893, 5.942, 20.569], [9.42, 2.401, 16.867], [8.143, 5.943, 20.571], [8.319, 6.07, 18.401], [8.153, 2.459, 20.571], [0.176, 9.443, 20.757], [4.128, 0.774, 18.824], [4.204, 7.587, 18.922], [1.644, 2.448, 22.149], [8.183, 7.696, 22.522], [1.738, 7.709, 17.951], [5.741, 7.703, 22.586], [3.641, 9.534, 15.097], [0.366, 0.762, 16.752], [6.397, 2.784, 17.832], [9.058, 4.188, 18.823], [4.306, 4.199, 21.056], [6.895, 2.451, 22.153], [5.422, 9.447, 20.764], [9.711, 6.033, 16.878], [9.422, 0.694, 18.927], [10.304, 3.762, 14.625], [9.386, 7.683, 19.021], [4.048, 2.658, 16.894], [9.874, 7.794, 14.552], [0.491, 7.696, 22.581], [5.399, 7.379, 17.136], [5.746, 0.699, 22.579], [9.558, 7.694, 21.053], [5.739, 4.199, 22.585], [8.452, 9.419, 18.396], [4.312, 0.701, 21.052], [2.931, 7.696, 22.524], [6.89, 5.948, 22.156], [5.427, 2.452, 20.764], [8.203, 2.305, 18.431], [5.419, 5.951, 20.77], [2.778, 9.523, 18.351], [2.9, 9.446, 20.568], [2.798, 5.945, 18.497], [0.423, 7.635, 16.207], [10.267, 0.722, 14.768], [1.642, 9.443, 22.149], [2.032, 10.021, 16.349], [8.152, 9.446, 20.569], [2.674, 2.592, 18.359], [0.488, 4.195, 22.583], [9.563, 0.695, 21.051], [6.893, 9.448, 22.151], [1.598, 0.701, 18.526], [4.45, 9.323, 17.136], [1.639, 5.943, 22.153], [7.246, 7.965, 17.632], [5.319, 1.017, 17.142], [6.122, 5.896, 15.428], [0.166, 4.09, 16.534], [9.659, 2.219, 13.516], [1.315, 5.697, 15.4], [6.445, 5.579, 17.943], [9.577, 5.854, 13.076], [3.986, 5.858, 16.898], [9.846, 9.358, 16.908], [0.436, 2.768, 12.059], [8.486, 9.613, 13.893], [3.687, 9.231, 13.131]]}, "structure_after_r2SCAN": {"cell_angstrom": [10.5, 10.5, 28.0], "elements": "O Si O O Si O O O O O O O Si Si O O Si Si O O Si O O O O O O Si Si O Si Si O Si Si Si O Si O O O Si Si O O O O O Si Si O O Si Si O O O O O O Si O O O O Si O O O O Si O O O O Hf O O Hf O O O O O O O Hf O O O O O O Hf O O O O Hf O O O Hf Hf O O Hf Hf O O O O O O O O Hf O Hf O Hf Hf O Hf O Hf O Hf O Hf Hf O Hf O O Hf O Hf Hf O O Hf O Hf O Zr Zr O O La O O O La O", "tags": "11101010001001110000010010011111101100010101111100010010000101001011001012222211221111222121212211221211112221111112122212222121211121212221121111111111111", "positions_angstrom": [[10.507, 6.423, 10.906], [1.583, 6.519, 11.044], [0.084, 1.189, 9.896], [10.174, 3.996, 5.414], [7.012, 2.817, 13.738], [6.128, 1.006, 5.892], [5.818, 1.698, 10.37], [4.032, 7.667, 8.515], [0.287, 7.834, 7.73], [8.171, 8.088, 8.079], [8.231, 3.728, 13.116], [9.475, 1.37, 5.805], [5.433, 10.312, 6.786], [3.03, 4.023, 9.674], [9.622, 9.136, 10.054], [1.71, 6.294, 12.713], [9.619, 8.668, 8.479], [2.504, 10.096, 7.048], [2.319, 4.42, 5.792], [2.261, 8.677, 6.245], [0.765, 8.012, 6.185], [6.906, 7.144, 10.16], [1.303, 0.606, 6.675], [10.314, 9.224, 5.574], [6.229, 9.296, 11.963], [5.412, 8.695, 6.468], [7.575, 3.194, 5.716], [5.367, 6.535, 14.049], [4.658, 9.896, 11.854], [4.106, 3.518, 10.784], [6.796, 7.749, 11.67], [9.363, 0.248, 10.377], [10.103, 3.906, 9.96], [4.936, 7.294, 7.211], [4.928, 2.337, 11.512], [0.553, 2.641, 10.38], [6.409, 2.52, 8.018], [6.594, 1.3, 9.079], [6.242, 6.45, 7.658], [1.953, 2.833, 9.617], [8.523, 5.543, 8.638], [2.437, 6.357, 14.17], [10.264, 0.127, 6.459], [8.04, 0.882, 9.679], [9.33, 0.39, 11.999], [7.826, 1.405, 13.899], [2.426, 5.375, 10.292], [4.262, 0.966, 12.082], [9.132, 2.937, 6.122], [0.816, 5.0, 6.046], [6.099, 10.469, 8.269], [2.219, 7.91, 10.507], [6.217, 2.586, 6.393], [9.75, 4.507, 8.511], [5.86, 6.713, 12.527], [9.269, 3.171, 7.726], [0.504, 5.069, 7.644], [4.152, 6.164, 6.334], [0.719, 6.55, 5.482], [4.331, 9.438, 10.366], [3.755, 4.588, 6.565], [3.925, 5.804, 13.933], [2.544, 9.824, 8.64], [3.454, 4.271, 8.129], [8.207, 7.736, 12.434], [7.463, 6.754, 8.651], [6.459, 3.172, 15.205], [5.774, 2.972, 12.708], [3.888, 0.28, 6.645], [4.923, 3.544, 6.066], [3.238, 8.662, 9.51], [9.679, 10.195, 7.922], [1.72, 4.43, 18.031], [3.184, 2.491, 20.255], [0.458, 2.483, 20.449], [4.588, 7.732, 20.745], [3.216, 0.734, 22.206], [8.468, 0.734, 22.206], [5.559, 4.265, 16.624], [5.068, 0.516, 14.969], [0.452, 5.979, 20.454], [8.462, 4.233, 22.22], [4.264, 4.253, 18.634], [1.623, 2.502, 16.437], [7.4, 0.416, 17.399], [2.362, 7.855, 14.818], [9.835, 4.23, 20.745], [3.212, 4.231, 22.215], [0.777, 0.728, 22.264], [5.231, 7.981, 14.861], [3.176, 5.977, 20.258], [9.574, 2.41, 16.549], [8.425, 5.977, 20.259], [8.525, 6.108, 18.12], [8.435, 2.493, 20.259], [0.459, 9.477, 20.446], [4.397, 0.799, 18.531], [4.451, 7.616, 18.638], [1.926, 2.482, 21.837], [8.465, 7.73, 22.21], [1.953, 7.751, 17.744], [6.024, 7.737, 22.275], [3.793, 9.526, 14.873], [0.549, 0.795, 16.578], [6.55, 2.809, 17.722], [9.312, 4.212, 18.479], [4.588, 4.234, 20.744], [7.177, 2.485, 21.842], [5.705, 9.482, 20.453], [9.875, 6.058, 16.614], [9.68, 0.721, 18.593], [10.436, 3.879, 14.444], [9.617, 7.723, 18.714], [4.219, 2.656, 16.601], [10.069, 7.729, 14.36], [0.774, 7.731, 22.27], [5.612, 7.403, 16.883], [6.028, 0.734, 22.267], [9.84, 7.728, 20.742], [6.021, 4.233, 22.273], [8.65, 9.448, 18.093], [4.594, 0.735, 20.741], [3.213, 7.73, 22.212], [7.172, 5.982, 21.845], [5.709, 2.486, 20.452], [8.392, 2.324, 18.124], [5.701, 5.985, 20.458], [3.03, 9.568, 18.086], [3.182, 9.481, 20.256], [2.98, 5.987, 18.204], [0.6, 7.648, 16.014], [10.497, 0.724, 14.602], [1.925, 9.478, 21.837], [2.233, 10.058, 16.144], [8.434, 9.481, 20.257], [2.892, 2.612, 18.091], [0.771, 4.229, 22.271], [9.845, 0.73, 20.739], [7.175, 9.482, 21.839], [1.846, 0.735, 18.319], [4.685, 9.362, 16.871], [1.921, 5.977, 21.841], [7.482, 7.999, 17.301], [5.547, 1.066, 16.802], [6.282, 5.826, 15.173], [0.331, 4.125, 16.356], [9.802, 2.229, 13.433], [1.574, 5.67, 15.377], [6.645, 5.642, 17.712], [9.595, 5.823, 12.891], [4.182, 5.905, 16.637], [10.023, 9.381, 16.613], [0.568, 2.741, 11.984], [8.716, 9.601, 13.808], [3.746, 9.168, 12.939]]}, "run_times": ["melt and quench of 2 cells with the learned potential PET-MAD, 64 runs (155 atoms): 3,767 to 5,596 s each on 4 vCPUs (AMD EPYC, Intel Xeon).", "r²SCAN relaxation, 128 runs (155 atoms): 109 to 782 s each on 16 vCPUs (AMD EPYC, Intel Xeon).", "HSE06 single point, 3 runs (155 atoms): 532 to 714 s each on 16 vCPUs (AMD EPYC, Intel Xeon)."]}